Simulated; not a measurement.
{"formula": "C12H8B2I2", "space_group": "C2/m", "property": "electric field gradients and quadrupole couplings", "method": {"name": "r²SCAN+rVV10", "program": "dft", "known_error": "In our tests on 74 crystals, 83 quadrupole couplings of various elements lay typically 10% from the measured ones, and within 25% four times in five, though small ones can be far off."}, "notes": ["The gradients are for atoms at rest. Vzz is the tensor's principal value of largest size. A coupling is the size of eQVzz/h, for the isotope's tabulated quadrupole moment Q (Stone, IAEA, INDC(NDS)-0833, 2021). A site's number counts its element's sites in the structure's order.", "Spin–orbit coupling is left out, which can move the gradients at and beside I. In our tests it moved some heavy elements' by next to nothing, and Bi's in Bi₂Se₃ by over half.", "Our tests had no ²H. Where water or a CH₃, NH₃ or NH₄ group turns, a measured coupling is an average, and can be far smaller.", "The remaining notes are on the crystal's structure and ground state.", "With spin–orbit coupling a gap in r²SCAN+rVV10 is usually too narrow, so it needn't be nearer the real one than the gap without."], "caution": "Some of these results are doubtful; see the notes after them.", "structure": {"cell": {"a": 10.044, "b": 14.305, "c": 4.149, "beta": 93.05}, "sites": [["C", "8j", 0.0573, 0.2348, 0.4134], ["C", "8j", 0.0601, 0.4049, 0.4152], ["C", "8j", 0.1151, 0.3191, 0.331], ["H", "8j", 0.1017, 0.1692, 0.3435], ["H", "8j", 0.2048, 0.3182, 0.1965], ["B", "4i", 0.3761, 0, 0.6629], ["I", "4i", 0.185, 0, 0.8866]], "relaxed_in": "r²SCAN+rVV10", "starting_structure": "a measured one from the Crystallography Open Database"}, "values": {"sites": {"C1": {"Vzz_1e21_V_per_m2": 3.56, "asymmetry": 0.08}, "C2": {"Vzz_1e21_V_per_m2": 3.57, "asymmetry": 0.39}, "C3": {"Vzz_1e21_V_per_m2": 3.62, "asymmetry": 0.07}, "H1": {"Vzz_1e21_V_per_m2": 2.83, "asymmetry": 0.05, "isotope": "2H", "quadrupole_coupling_size_MHz": 0.196, "highest_NQR_line_MHz": 0.149}, "H2": {"Vzz_1e21_V_per_m2": 2.83, "asymmetry": 0.06, "isotope": "2H", "quadrupole_coupling_size_MHz": 0.195, "highest_NQR_line_MHz": 0.149}, "B": {"Vzz_1e21_V_per_m2": 3.58, "asymmetry": 1.0, "isotope": "11B", "quadrupole_coupling_size_MHz": 3.51, "highest_NQR_line_MHz": 2.03}, "I": {"Vzz_1e21_V_per_m2": 57.1, "asymmetry": 0.52, "Vzz_axis": "towards a neighbouring B", "isotope": "127I", "quadrupole_coupling_size_MHz": 949, "highest_NQR_line_MHz": 272}}}, "ground_state": {"method": "r²SCAN+rVV10", "program": "dft", "energy_above_hull_meV_per_atom": 131, "magnetic_order": "none"}, "notes_on_the_results": {"notes": ["By Löwdin's projections, I's p orbital along the axis of Vzz holds 1.37 electrons, and the two across it 1.87 each on average. These counts move charge from anions to cations, so they compare only between sites with like neighbours, and to about 0.03 electron. In our tests such counts followed large changes of a gradient, but not always those of about 10%.", "Where the asymmetry is near 1, Vzz's sign and axis say little.", "The remaining notes are on the crystal's structure and ground state.", "Its volume ends 6% smaller than in the measured structure from which it began. The calculation leaves out thermal and zero-point expansion.", "In our tests on crystals of molecules, so narrow a gap in r²SCAN+rVV10 was typically 25 to 40% narrower than HSE06's, which may itself be too narrow."]}, "run_times": {"this_property": ["r²SCAN+rVV10 single point with electric field gradients (24 atoms, 144 k-points): 8 s on 16 vCPUs (AMD EPYC).", "r²SCAN+rVV10 single point (24 atoms, 144 k-points): 11 s on 16 vCPUs (AMD EPYC).", "Together these used 5.1 vCPU-minutes."]}}